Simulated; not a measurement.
{"formula": "Tl3Cd2SbO6", "space_group": "C2/m", "property": "effective masses", "method": {"name": "r²SCAN without spin–orbit coupling or phonons, as the bare bands' conductivity masses, averaged over each edge's carriers at 300 K", "program": "The DFT code and BoltzTraP2 26.3.1", "known_error": "In our tests against HSE06 with spin–orbit coupling, r²SCAN's mean masses were 8% off for the electrons of 12 semiconductors and 13% off for the holes of nine, which were mostly too light."}, "notes": ["A carrier's mass is the harmonic mean over directions.", "The distance to the next band is the least at one k-point, among the states within 0.1 eV of the edge.", "Spin–orbit coupling on its heavy atoms can change the masses markedly.", "Coordinates of k are in the reciprocal axes of the conventional cell.", "The remaining notes are on the crystal's structure and ground state.", "The gap of an oxide of Zn, Cd, In or tetravalent Sn in r²SCAN is often half the real one.", "With spin–orbit coupling a gap in r²SCAN is usually too narrow, so it needn't be nearer the real one than the gap without."], "values": {"electron_mass_mₑ": 0.27, "electron_masses_by_direction_mₑ": {"at 12° from a": 0.17, "at 12° from the normal to the ab plane": 0.34, "along b": 0.45}, "electron_density_of_states_mass_mₑ": 0.31, "effective_density_of_conduction_states_at_300_K_per_cm3": 4.4e+18, "conduction_bottom_at": "zone-boundary point k = (0, 1, 0)", "distance_to_the_next_conduction_band_eV": 1.73, "hole_mass_mₑ": 0.78, "hole_masses_by_direction_mₑ": {"at 18° from c": 0.45, "along b": 0.86, "at 18° from the normal to the bc plane": 2.1}, "hole_density_of_states_mass_mₑ": 1.5, "effective_density_of_valence_states_at_300_K_per_cm3": 4.7e+19, "valence_top_at": "near k = (0, 0.38, 0)", "distance_to_the_next_valence_band_eV": 0.25}, "structure": {"cell": {"a": 5.819, "b": 10.154, "c": 6.602, "beta": 105.36}, "sites": [["Tl", "2a", 0, 0, 0], ["Tl", "4g", 0, 0.3296, 0], ["Cd", "4h", 0, 0.1666, 0.5], ["Sb", "2d", 0, 0.5, 0.5], ["O", "4i", 0.2771, 0, 0.6925], ["O", "8j", 0.2048, 0.3568, 0.6661]], "relaxed_in": "r²SCAN", "starting_structure": "a calculated one from the Alexandria database"}, "ground_state": {"method": "r²SCAN", "program": "dft", "energy_above_hull_meV_per_atom": 40, "magnetic_order": "none"}, "run_times": {"this_property": ["r²SCAN single point with band energies (12 atoms, 48 k-points, bands at 88 k-points): 18 s on 4 vCPUs (Intel Xeon).", "r²SCAN single point with band energies, 4 runs (12 atoms, 48 k-points): from 11 s (bands at 320 k-points) to 18 s (bands at 265 k-points) on 16 vCPUs (Intel Xeon), summing to 58 s.", "BoltzTraP2, band interpolation and Boltzmann transport (12 atoms, 3 bands, 593 irreducible k-points): 6 s on 4 vCPUs (AMD EPYC).", "Together these used 17 vCPU-minutes."]}}